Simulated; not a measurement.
{"formula": "FeNiIr6", "space_group": "P4/mmm", "property": "Mössbauer parameters", "of": {"nucleus": "193Ir"}, "method": {"name": "r²SCAN", "program": "dft", "known_error": "These runs use the DFT code's usual PAW data, as the ground state did."}, "notes": ["The hyperfine field rests on the calculated magnetic order, leaves out its orbital and dipolar parts, which can be as large, and isn't given as a value. It has hardly been tested at this nucleus, and may be several times off.", "Spin–orbit coupling is left out, which can move the gradients at and beside Ir. In our tests it moved some heavy elements' by next to nothing, and Bi's in Bi₂Se₃ by over half.", "The gradients are those of the magnetic state, whose order, uneven filling of the orbitals or slight distortion can give a site a gradient or an asymmetry that the structure's symmetry forbids.", "A range runs over a site's atoms, which the magnetic state makes differ.", "The remaining notes are on the crystal's structure and ground state.", "r²SCAN puts the magnetic metals Cr, Fe and Co too low in energy beside many of their compounds, so one that has been made can seem unstable, most of all where that element is among its competing phases.", "r²SCAN can give a metal moments that are too large, or that the real one lacks, and can choose the wrong order."], "caution": "Some of these results are doubtful; see the notes after them.", "values": {"sites": {"Ir1": {"isomer_shift_mm_per_s": 0.4, "quadrupole_splitting_mm_per_s": -0.79, "Vzz_1e21_V_per_m2": -5.07, "asymmetry": 0.15, "Vzz_axis": "along c", "contact_hyperfine_field_T": null}, "Ir2": {"isomer_shift_mm_per_s": 0.31, "quadrupole_splitting_mm_per_s": -0.91, "Vzz_1e21_V_per_m2": -5.91, "asymmetry": 0.04, "Vzz_axis": "along c", "contact_hyperfine_field_T": null}, "Ir3": {"isomer_shift_mm_per_s": {"from": 0.34, "to": 0.38}, "quadrupole_splitting_mm_per_s": {"from": -1.12, "to": -0.71}, "Vzz_1e21_V_per_m2": {"from": -7.22, "to": -4.6}, "asymmetry": {"from": 0.11, "to": 0.8}, "Vzz_axis": "at right angles to c", "contact_hyperfine_field_T": null}}, "mean_isomer_shift_mm_per_s": 0.35}, "structure": {"cell": {"a": 3.792, "c": 7.587}, "sites": [["Fe", "1a", 0, 0, 0], ["Ni", "1b", 0, 0, 0.5], ["Ir", "1c", 0.5, 0.5, 0], ["Ir", "1d", 0.5, 0.5, 0.5], ["Ir", "4i", 0, 0.5, 0.2509]], "relaxed_in": "r²SCAN", "starting_structure": "a calculated one from the Alexandria database"}, "ground_state": {"method": "r²SCAN", "program": "dft", "energy_above_hull_meV_per_atom": 77, "magnetic_order": "ferrimagnetic"}, "notes_on_the_results": {"notes": ["The parameters are for atoms at rest. Velocities are for the γ ray of 73 keV. The splitting has the sign of eQVzz, for the ground level's tabulated quadrupole moment Q of +751 mb (Stone, IAEA, INDC(NDS)-0833, 2021). A site's number counts its element's sites in the structure's order.", "At Ir1 the calculation gives a contact hyperfine field of −12.8 T, counted as positive along the crystal's net spin moment.", "At Ir2, a coarser mesh of k-points changes the quadrupole splitting by 0.06 mm/s.", "At Ir2 the calculation gives a contact hyperfine field of −12.9 T, counted as positive along the crystal's net spin moment.", "At Ir3 the calculation gives a contact hyperfine field of −22.5 to +10.2 T, counted as positive along the crystal's net spin moment.", "By Löwdin's projections in the DFT code, Ir1's d orbitals hold 7.95 electrons, and dxy + dx²−y² − (dxz + dyz)/2 − dz² is +0.11, with z along the axis of Vzz; Ir2's d orbitals hold 7.94 electrons, and dxy + dx²−y² − (dxz + dyz)/2 − dz² is +0.09, with z along the axis of Vzz; Ir3's d orbitals hold 7.93 electrons, and dxy + dx²−y² − (dxz + dyz)/2 − dz² is +0.08, with z along the axis of Vzz. These counts move charge from anions to cations, so they compare only between sites with like neighbours, and to about 0.03 electron. A positive imbalance makes Vzz more positive, but uneven p orbitals, which aren't counted, often outweigh it.", "The isomer shift is against Ir metal, from the density at the nucleus by a straight line that is fitted to the measured shifts of 7 sites. So few sites make the known error itself unsure, and five of them are complex ions, which we calculated in salts of our own choice.", "The remaining notes are on the crystal's structure and ground state.", "In its magnetic order, a distortion shifts atoms by up to 0.02 Å, which is averaged out in the structure that is given."]}, "run_times": {"this_property": ["r²SCAN single point with electric field gradients (16 atoms, 864 k-points, spin-polarised): 3.6 min on 16 vCPUs (Intel Xeon).", "r²SCAN single point with electric field gradients on a coarser k-mesh as a check (16 atoms, 400 k-points, spin-polarised): 64 s on 16 vCPUs (Intel Xeon).", "r²SCAN single point (16 atoms, 400 k-points, spin-polarised): 1.7 min on 16 vCPUs (Intel Xeon).", "Together these used 1.7 vCPU-hours."]}}